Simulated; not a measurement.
{"formula": "C3H6CdO6", "space_group": "C2/c", "property": "orbital make-up of the electronic states", "method": {"name": "r²SCAN+rVV10, with Löwdin's projections of the states", "program": "our DFT code", "known_error": "In our tests on 61 crystals, our DFT code and VASP agreed within 0.05 eV on a centre and 1 point on a share nine times in ten, but another choice of orbitals often changes a share by 10 to 60% of itself, and typically moves a centre by 0.1 eV, or by 0.3 for an early metal's d and 0.7 for a metal's p."}, "notes": ["Our DFT code projects the states on free atoms' orbitals, made orthogonal by Löwdin's method, and our own script averages over energy, so counts and shares are approximate.", "A shell's centre is the mean energy of the middle 80% of its filled states, over all its element's atoms, and its marks are the means around their 10% and 90% points. Its count includes its share of the bonds, so a formally empty shell has one too.", "What a shell has below the lowest energy that is counted, as in the 2s bands of N, O and F, is left out, so its count can be short.", "In our tests against measurement (in arXiv:1505.05245 and arXiv:2007.11150), r²SCAN put the d states of Zn and Cd 1.6 to 3.2 eV too high.", "Energies are from the valence-band top, and states are counted down to −12 eV, or −17 for Cd 4d. A shell may have gaps between its marks, so its centre is a mean and needn't be a level. Weight in a distant band can pull a mark far out, and the centre too.", "The shares of the highest filled and the lowest empty state are means over any states that are degenerate with them. Those within 0.3 eV can differ, since a flatter band nearby can outweigh that state.", "The rest of the states lies in shells that aren't named, such as most elements' outer s, or in no orbital, as between the atoms. Most metals' empty p shells aren't projected on, so their neighbours' counts and shares take in part of that weight.", "The remaining notes are on the crystal's structure and ground state.", "The gap in r²SCAN+rVV10 is typically 20 to 30% too narrow, by our tests."], "values": {"filled_shells": {"Cd 4d": {"electrons_per_atom": 10.0, "centre_eV": -5.73, "lower_mark_eV": -6.9, "upper_mark_eV": -3.8}, "H 1s": {"electrons_per_atom": 0.4, "centre_eV": -5.86, "lower_mark_eV": -8.0, "upper_mark_eV": -2.8}, "C 2p": {"electrons_per_atom": 2.1, "centre_eV": -5.11, "lower_mark_eV": -7.7, "upper_mark_eV": -1.8}, "O 2p": {"electrons_per_atom": 4.9, "centre_eV": -3.23, "lower_mark_eV": -7.4, "upper_mark_eV": -0.5}}, "shares_within_0.3_eV_of_the_valence_band_top_percent": {"O 2p": 84, "C 2p": 7, "Cd 4d": 7, "H 1s": 1, "the rest": 2}, "shares_within_0.3_eV_of_the_conduction_band_bottom_percent": {"C 2p": 44, "O 2p": 31, "H 1s": 9, "the rest": 16}, "shares_of_the_highest_filled_state_percent": {"O 2p": 76, "C 2p": 15, "Cd 4d": 6, "the rest": 2}, "shares_of_the_lowest_empty_state_percent": {"C 2p": 45, "O 2p": 30, "H 1s": 10, "the rest": 15}}, "structure": {"cell": {"a": 14.846, "b": 7.12, "c": 12.849, "beta": 114.71}, "sites": [["Cd", "4c", 0.25, 0.25, 0], ["Cd", "4e", 0, 0.1112, 0.25], ["H", "8f", 0.0468, 0.1983, 0.9667], ["H", "8f", 0.1031, 0.2537, 0.0973], ["H", "8f", 0.1149, 0.0929, 0.4926], ["H", "8f", 0.1374, 0.4033, 0.6288], ["H", "8f", 0.1354, 0.2844, 0.4435], ["H", "8f", 0.2499, 0.3505, 0.7497], ["C", "8f", 0.1248, 0.1908, 0.7399], ["C", "8f", 0.1529, 0.4672, 0.2863], ["C", "8f", 0.17, 0.3699, 0.7196], ["O", "8f", 0.0445, 0.1335, 0.6627], ["O", "8f", 0.0836, 0.2, 0.4444], ["O", "8f", 0.1067, 0.3274, 0.2285], ["O", "8f", 0.1119, 0.1966, 0.0325], ["O", "8f", 0.1673, 0.1025, 0.8332], ["O", "8f", 0.1852, 0.4781, 0.394]], "relaxed_in": "r²SCAN+rVV10", "starting_structure": "a measured one from the Crystallography Open Database"}, "ground_state": {"method": "r²SCAN+rVV10", "program": "our DFT code", "energy_above_hull_meV_per_atom": 75, "magnetic_order": "none"}, "run_times": {"this_property": ["Our DFT code, r²SCAN+rVV10 single point with density of states (64 atoms, 4×4×4 k-mesh, 9×9×9 k-mesh for the density of states): 2.4 min on 16 vCPUs (AMD EPYC)."]}}